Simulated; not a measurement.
{"material": "amorphous W₇₀Si₁₉Ti₁₁", "nominal_atomic_percent": {"Si": 19.0, "Ti": 11.0, "W": 70.0}, "how_its_cells_were_made": "The learned potential PET-MAD-S 1.6 cooled 6 melts of about 100 atoms (starting temperature 3100 to 3700 K) at 35 to 41 K/ps, with its pressure corrected to DFT's, to 45% of their starting temperature, and then to 300 K in a few ps. VASP, in r²SCAN at one k-point, without spin, then relaxed each glass's atoms and volume at 0 K. So fast a quench leaves more disorder than a real glass has, and the composition may really crystallise or unmix.", "cell": "Number 4 of 6. One cell's values scatter about the glass's.", "atoms_in_the_cell": {"Si": 19, "Ti": 11, "W": 70}, "structure": {"method": "A learned potential's quench, relaxed in r²SCAN by VASP.", "cubic_cell_side_angstrom": 11.604, "positions_angstrom": {"Si": [[7.04, 2.08, 2.76], [6.09, 9.6, 10.08], [0.34, 4.83, 0.78], [9.08, 4.81, 4.45], [5.5, 6.49, 1.0], [10.17, 3.89, 8.93], [4.32, 3.96, 0.5], [1.02, 6.39, 7.29], [2.87, 9.8, 9.08], [8.72, 7.15, 6.26], [6.52, 9.87, 3.79], [9.57, 10.98, 9.15], [6.08, 2.51, 9.45], [3.48, 0.84, 2.53], [0.6, 1.54, 4.3], [1.11, 2.94, 8.85], [11.1, 0.87, 11.01], [6.32, 0.61, 11.05], [0.34, 9.1, 4.73]], "Ti": [[4.71, 4.03, 5.05], [1.17, 6.28, 2.67], [6.6, 6.68, 8.04], [3.55, 3.33, 9.55], [3.88, 10.47, 11.55], [9.14, 3.22, 2.48], [11.45, 4.09, 6.73], [1.15, 7.8, 9.45], [8.94, 7.94, 0.77], [11.06, 6.62, 5.12], [8.0, 7.38, 3.43]], "W": [[9.18, 11.48, 6.71], [4.91, 9.07, 7.84], [3.26, 7.86, 1.27], [5.52, 5.27, 10.33], [10.82, 8.74, 7.16], [2.58, 7.96, 4.12], [11.26, 1.9, 1.92], [8.21, 0.41, 4.07], [1.42, 1.72, 6.74], [3.12, 11.36, 6.91], [6.06, 0.01, 1.79], [2.0, 5.18, 4.94], [9.94, 2.15, 5.36], [10.02, 6.51, 8.3], [7.22, 2.94, 5.1], [7.89, 4.49, 9.59], [6.61, 8.32, 5.83], [10.02, 3.4, 11.45], [2.19, 11.09, 4.35], [8.64, 4.63, 6.92], [6.17, 8.96, 1.12], [2.19, 3.52, 2.16], [2.72, 4.14, 7.2], [4.09, 9.99, 2.72], [1.54, 0.37, 1.14], [5.23, 0.75, 4.44], [5.63, 4.35, 7.62], [0.04, 11.2, 6.01], [8.61, 1.66, 10.03], [6.6, 11.0, 6.2], [10.65, 10.28, 0.83], [4.88, 1.96, 7.05], [2.99, 2.24, 4.75], [10.89, 11.18, 3.4], [2.04, 0.69, 9.79], [3.98, 1.53, 0.16], [4.82, 2.85, 2.63], [6.85, 2.96, 0.38], [0.84, 5.18, 9.68], [0.24, 7.49, 0.45], [6.99, 11.55, 8.71], [10.03, 5.73, 2.2], [0.44, 10.6, 8.56], [6.66, 4.83, 2.88], [3.82, 5.52, 2.82], [6.66, 5.72, 5.38], [7.6, 7.44, 10.26], [4.33, 9.6, 5.28], [10.77, 1.46, 8.3], [1.31, 9.45, 2.2], [4.52, 7.75, 10.48], [4.14, 6.7, 6.06], [2.69, 5.72, 11.51], [3.47, 6.3, 8.58], [1.32, 2.77, 11.4], [10.08, 6.02, 10.82], [8.76, 0.97, 1.06], [2.02, 8.76, 6.73], [7.88, 2.23, 7.54], [8.18, 10.4, 11.14], [5.26, 7.57, 3.45], [9.13, 9.42, 5.05], [4.51, 0.31, 9.17], [10.6, 8.27, 2.81], [8.51, 10.04, 2.33], [11.59, 3.93, 3.82], [1.23, 9.94, 11.07], [8.12, 9.1, 8.05], [10.27, 8.78, 10.1], [7.82, 5.39, 0.65]]}}, "density": {"method": "The volume that VASP's r²SCAN gave after the learned potential's quench.", "known_error": "Against 31 measured amorphous metals it was 3% high on average, and its root-mean-square error in a change was 9%.", "g_per_cm3": 14.8}, "resistivity": {"method": "Calculated by the Kubo–Greenwood formula, in r²SCAN without spin, by our plane-wave PAW DFT code, at 500 eV on a shifted 3×3×3 mesh. The formula's delta function is broadened to a half-width of 0.1 eV at 1/e of its height. The conductivity is averaged over the axes. The structure is VASP's relaxed one, with no thermal motion, so the temperature enters only by the Fermi function. Spin–orbit coupling, localisation beyond the cell, and a real sample's impurities, voids and surfaces are left out.", "known_error": "It narrowly missed our bar on 93 measured amorphous metals with under 40% of Mn, Fe and Co. It was about 10% low on average, and the root-mean-square error of the logarithm was 26% (32% among films), against 53% for one constant. By a split made afterwards, the 71 that are based on transition metals give 21% against 28%, with 83% of clearly different pairs in the right order, where our bar is 85%. All ten that measure over 300 µΩ cm came out at 0.4 to 0.7 of that. Only one of the 93 held nitrogen, and none was a boride or phosphide of an early transition metal.", "at_300_k_microohm_cm": 165.0, "at_other_broadenings_microohm_cm": {"0.05 eV": 161.0, "0.2 eV": 169.0, "0.4 eV": 161.0}, "notes_on_the_results": {"cautions": ["Among the checked alloys that were calculated at 100 to 200 µΩ cm, one constant did as well as this method (22%), so a small difference from another such alloy may not be real."]}}, "density_of_states": {"method": "Our sums over the same levels, in r²SCAN without spin, by our plane-wave PAW DFT code, each broadened by exp(−x²/s²) with s = 0.15 eV, and counting both spins.", "known_error": "It wasn't checked against measurements. A measured Sommerfeld coefficient is larger than the bare one, by the electrons' coupling to vibrations and spins.", "at_the_fermi_level_per_ev_and_atom": 0.59}, "run_times": ["r²SCAN ground state and Kubo–Greenwood sums in our DFT code (100 atoms): 255 s on 16 vCPUs (AMD EPYC)."]}